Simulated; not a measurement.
{"formula": "Ce4Si2O7Se3", "space_group": "I4_1/amd", "property": "a calculation that gave no result", "of": {"calculation": "a calculation under pressure"}, "method": {"name": "a calculation under pressure, for the crystal as relaxed in r²SCAN", "program": "The DFT code for the ground state"}, "notes": ["The remaining notes are on the crystal's structure and ground state.", "r²SCAN leaves the 4f electron of trivalent Ce at the Fermi level, which can make an insulator a metal. A partly filled 4f shell has several states in r²SCAN, and a calculation can end in one that is up to 0.1 eV per atom above the lowest.", "Beside the open 4f shell of trivalent Ce, Eu or Yb, the gap in r²SCAN usually opens at the 4f levels, and was 4 to 8 times too narrow in our tests on five oxides.", "r²SCAN can choose the wrong magnetic order, or give one to a crystal that really has none."], "caution": "The crystal's structure or ground state is in some doubt; see the notes after the results.", "structure": {"origin_choice": 2, "cell": {"a": 12.219, "c": 14.593}, "sites": [["Ce", "16g", 0.172, 0.422, 0.875], ["Ce", "16h", 0, 0.0105, 0.333], ["Si", "16h", 0, 0.1267, 0.0935], ["O", "8e", 0, 0.25, 0.1385], ["O", "16h", 0, 0.0264, 0.1694], ["O", "32i", 0.1163, 0.1101, 0.0408], ["Se", "4a", 0, 0.75, 0.125], ["Se", "4b", 0, 0.25, 0.375], ["Se", "16f", 0.3531, 0, 0]], "relaxed_in": "r²SCAN", "starting_structure": "a calculated one from the Materials Project"}, "ground_state": {"method": "r²SCAN", "program": "dft", "energy_above_hull_meV_per_atom": 0, "magnetic_order": "antiferromagnetic", "kind_of_order_is_decided_in_this_method": false}, "notes_on_the_results": {"notes": ["A strained cell's calculation didn't finish.", "The remaining notes are on the crystal's structure and ground state.", "The magnetic order is undecided, since the lowest states are too close to rank with confidence."]}, "run_times": {"this_calculation": ["r²SCAN relaxation in a fixed cell, with its SCF unconverged, 5 runs (64 atoms, 45 k-points, spin-polarised): 20 to 47 min each on 16 vCPUs, summing to 3.2 h.", "r²SCAN relaxation in a fixed cell (64 atoms, 45 k-points, spin-polarised, 8 steps): 4.1 h on 32 vCPUs (Intel Xeon).", "r²SCAN relaxation in a fixed cell, out of memory, 3 runs (64 atoms, 45 k-points, spin-polarised): 3 s each on 32 vCPUs, summing to 9 s.", "Together these used 182 vCPU-hours."]}}